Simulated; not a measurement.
{"formula": "Sb16Se21S3", "space_group": "P-1", "property": "point defect", "of": {"defect": "S vacancy", "site": ["S", "2i", 0.1203, 0.8086, 0.3025]}, "method": {"name": "HSE06 supercell at one k-point, with the atoms held where r²SCAN+rVV10 left them after a search in PBEsol, and corrected for its size", "program": "VASP 6.6.1, with our DFT code for the band gap and the permittivities, and pydefect 0.10.1 for the correction", "known_error": "Seven anion vacancies' levels were 0.5 eV from measured ones on average."}, "notes": ["The remaining notes are on the crystal's structure and ground state.", "Without spin–orbit coupling, a narrow gap in r²SCAN+rVV10 of a compound of Sb, Te, Hg or Tl can be too wide as well as too narrow."], "caution": "Some of these results are doubtful; see the notes after them.", "values": {"host_band_gap_eV": 1.47, "stable_charges": [2, 0], "further_charges_may_be_stable": true, "transition_levels": [{"charges": "+2/0", "above_valence_band_eV": 0.86, "below_conduction_band_eV": 0.62}]}, "structure": {"cell": {"a": 14.046, "b": 14.048, "c": 14.379, "alpha": 108.29, "beta": 108.12, "gamma": 111.15}, "sites": [["Sb", "2i", 0.0374, 0.3669, 0.0291], ["Sb", "2i", 0.1047, 0.6399, 0.361], ["Sb", "2i", 0.1174, 0.1548, 0.1432], ["Sb", "2i", 0.1166, 0.2883, 0.5305], ["Sb", "2i", 0.1318, 0.0984, 0.8561], ["Sb", "2i", 0.1358, 0.9582, 0.4696], ["Sb", "2i", 0.155, 0.6147, 0.6472], ["Sb", "2i", 0.2123, 0.8844, 0.9696], ["Sb", "2i", 0.2896, 0.6173, 0.032], ["Sb", "2i", 0.3429, 0.8817, 0.358], ["Sb", "2i", 0.3628, 0.3984, 0.1414], ["Sb", "2i", 0.3682, 0.5397, 0.5307], ["Sb", "2i", 0.3833, 0.2131, 0.4689], ["Sb", "2i", 0.3842, 0.3445, 0.8531], ["Sb", "2i", 0.4035, 0.8698, 0.6456], ["Sb", "2i", 0.4604, 0.133, 0.97], ["Se", "2i", 0.0305, 0.9, 0.054], ["Se", "2i", 0.053, 0.8621, 0.7908], ["Se", "2i", 0.0972, 0.1549, 0.6286], ["Se", "2i", 0.0987, 0.6536, 0.8735], ["Se", "2i", 0.1016, 0.4743, 0.447], ["Se", "2i", 0.1381, 0.4453, 0.7101], ["Se", "2i", 0.148, 0.7811, 0.5556], ["Se", "2i", 0.1538, 0.0962, 0.3726], ["Se", "2i", 0.1534, 0.6006, 0.1298], ["Se", "2i", 0.1952, 0.3899, 0.2097], ["Se", "2i", 0.2206, 0.3514, 0.9453], ["Se", "2i", 0.3025, 0.1098, 0.7896], ["Se", "2i", 0.3459, 0.8998, 0.871], ["Se", "2i", 0.3509, 0.4056, 0.6268], ["Se", "2i", 0.3623, 0.0532, 0.2909], ["Se", "2i", 0.3904, 0.6977, 0.7104], ["Se", "2i", 0.3989, 0.3458, 0.369], ["Se", "2i", 0.4028, 0.0328, 0.5559], ["Se", "2i", 0.4059, 0.8506, 0.1272], ["Se", "2i", 0.4451, 0.638, 0.2116], ["Se", "2i", 0.4721, 0.6016, 0.9486], ["S", "2i", 0.1203, 0.8086, 0.3025], ["S", "2i", 0.2683, 0.1525, 0.0448], ["S", "2i", 0.3462, 0.7323, 0.4548]], "relaxed_in": "r²SCAN+rVV10", "starting_structure": "an ordered model of a disordered alloy, made by putting other elements into a structure from the Materials Project or the Crystallography Open Database and relaxing it with the learned potential PET-OMat"}, "ground_state": {"method": "r²SCAN+rVV10", "program": "our DFT code", "energy_above_hull_meV_per_atom": 2, "magnetic_order": "none"}, "notes_on_the_results": {"notes": ["Charges from +2 to 0 were calculated, in a supercell of 80 atoms whose images lie 14.0 Å apart. There, at one mean-value k-point, away from Γ, VASP relaxed nine defect structures with PBEsol, and then, with r²SCAN+rVV10, the best at each charge that the defect held. A relaxation stops, often at its first step in the second functional, once it is predicted to gain under 4 meV more in the first or 8 meV in the second, and that gain is counted. One that runs out of steps may have up to 50 meV left. The size correction (after Kumagai and Oba) uses a static permittivity taken as 12 to 104 by axis. In our DFT code's perturbation theory with r²SCAN a polar vibration is too near zero in frequency to fix the permittivity, and that vibration is taken as real and very soft. Of three sites it is on the one that is lowest at a charge of +2, by 0.26 and 0.30 eV in PBEsol. Its other charges were started only there, and on another site its levels may differ.", "VASP then ran HSE06 on four of the defect's structures and on the perfect cell, with the atoms held. Those are the states that were stable in r²SCAN or might become so, and the hybrid hasn't tested any other charge. The valence-band top is the perfect cell's highest level, moved by r²SCAN's step from its k-point to the true top, and the gap of 1.5 eV is HSE06's by our DFT code. These values leave out spin–orbit coupling, which narrows the ground state's gap by 0.08 eV.", "As the Fermi level rises through the gap, the defect's charge goes from +2 to 0. (+2/0) lies 0.86 eV above the valence-band top and 0.62 eV below the conduction-band bottom. It takes more than one electron at once (negative U), and there the charge +1 lies 0.26 eV higher. No negative state was found to be stable in the gap.", "Counting from the valence-band top, the study from r²SCAN+rVV10's energies, in the same gap, has (+2/0) at 0.77 eV.", "At a charge of +2, its 3 nearest Sb (at first 2.53 to 2.71 Å away) move by 0.2 to 0.6 Å outwards. At a charge of 0, its 3 nearest Sb (at first 2.53 to 2.71 Å away) move by up to 0.2 Å outwards and 0.4 Å inwards.", "No run was made at a negative charge, since the search stops where PBEsol shows no level of the defect's own for more electrons, so such a state isn't ruled out."]}, "run_times": {"this_property": ["Our DFT code, r²SCAN single point, 2 runs (80 atoms): 41 s (8 k-points) and 96 s (3×3×3 k-mesh) on 16 vCPUs (AMD EPYC).", "Our DFT code, r²SCAN single point with band energies, 3 runs (80 atoms): from 5 s (2×2×2 k-mesh, bands at 4 k-points) to 10 s (8 k-points, bands at 72 k-points) on one H100 GPU, summing to 23 s.", "Our DFT code, r²SCAN single point with band energies (80 atoms, 8 k-points, bands at 59 k-points): 3.8 min on 16 vCPUs (AMD EPYC).", "Our DFT code, HSE06 single point with band energies (80 atoms, 4 k-points, bands at 3 k-points): 57 min on 32 vCPUs (AMD EPYC).", "Our DFT code, r²SCAN DFPT Γ-point phonons, permittivity and Born charges with their ground state (80 atoms, 18 k-points, 18-point k-mesh for the density and further k-points of its own for the field's response): 1.8 min on one H100 GPU.", "pydefect, finite-size charge corrections, 14 runs: 2 to 3 s each on 4 vCPUs (AMD EPYC), summing to 32 s.", "Its runs, timed or not, include those on the perfect crystal, and the semilocal search for the defect's structures."]}}